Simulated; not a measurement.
{"material": "amorphous SiO₂/largely crystalline HfO₂ with an oxide layer of 50% Al and 50% Ho, at 10.9×10¹⁴ cations/cm²", "family": "thinner and thicker dipole layers between amorphous silica and largely crystalline hafnia", "design": {"dopant": "Al", "codopant": "Ho", "share": 50, "cations": 12}, "added_cations_1e14_per_cm2": {"Al": 5.44, "Ho": 5.44}, "method": "Learned potentials made this structure. NEP89 quenched the two films, and PET-MAD relaxed them, and then, with every mass set to 25 u, melted the middle of the stack at 5000 K, held it at 3200 K for 4.5 ps, cooled it to 1400 K in 9 ps and then to 100 K, and relaxed it. r²SCAN in our DFT code at 500 eV (PAW, Γ point, dipole correction) then relaxed it for up to 12 steps, towards 0.12 eV/Å. Atoms tagged 0 stayed where the potentials put them, and those tagged 2 moved as one body. The undoped stacks' and crystalline oxides' values were calculated beforehand in our DFT code, with the same PAW files. A threshold shift is the vacuum step of a blank, which is the same stack with a layer of HfO₂, less this stack's. The learned potential is poor for open 4f shells, so it melted Y in place of Ho, and only the DFT relaxation tells the two apart. There Ho is trivalent, with its 4f electrons held in the core, so their levels are left out of the gap. The blank's layer has as many cations as this one. What HSE06 adds to the blank is taken from a blank with eight. No cell was tested for whether bonds still join the silica to the hafnia.", "check_against_measurements": "At this dose the method failed its check. With La, Al and Y, mean shifts from the blank were 0.37 V off, where predicting no shift gives 0.29, though the three came out in the measured order. From the stack with no layer, which wasn't the check's zero, they were 0.20 V off. The measured values were interpolated or scaled from other doses, and the other elements and quantities are unchecked at this one. Measured with Al alone, in other stacks: +40 mV for each 10¹⁴/cm² (Suarez-Segovia et al., IEEE Electron Device Letters), and +0.12 V for 0.56 nm of its oxide (Zheng et al., IEEE Transactions on Electron Devices, 2022). No measured shift was compared for Ho.", "limits": "There is no silicon channel, gate metal or fixed charge, and the layer was put at the interface by hand. The potentials have no explicit long-range electrostatics. PET-MAD's energies favour large dipoles more than r²SCAN's do, so it probably exaggerates differences between layers. The slab's free faces can set its gap. The melt's height is fixed by an assumed volume for each oxide, which the added thickness mostly repeats.", "note": "This is one small glass. Its step scatters from glass to glass by 0.6 to 1.2 V, depending on the layer, so only the mean of many is a prediction. A state's shares are as our DFT code divides it among the atoms, and another division would give other shares.", "caution": "Some of these results are doubtful; see the notes after them.", "zero_of_the_shifts": "The blank only adds HfO₂ to HfO₂, which should shift nothing, yet its vacuum step lies 0.41 ± 0.05 V from that of the stack with no layer, for an unknown cause. So the zero of these shifts is unsure by about that much, and those from the blank were mostly more negative than the measured ones. This layer's mean shift is negative from the blank and positive from the stack with no layer, so the calculation doesn't show which way it moves a threshold.", "threshold_shift_of_all_cells_V": {"mean": -0.282, "standard_error": 0.087, "cells": 128, "mean_from_the_stack_with_no_layer": 0.128}, "r2SCAN": {"vacuum_step_hafnia_less_silica_eV": -1.329, "slab_gap_eV": 4.15, "highest_filled_state_shares": {"O": 0.96, "Si": 0.01, "Hf": 0.0, "Al": 0.02, "Ho": 0.01}, "lowest_empty_state_shares": {"O": 0.45, "Si": 0.0, "Hf": 0.52, "Al": 0.01, "Ho": 0.02}, "threshold_shift_V": -0.562, "largest_force_left_eV_per_angstrom": 0.055, "dopants": {"Al": {"effective_coordination_number": 4.27, "oxygen_bond_angstrom": 1.788, "share_of_its_oxygens_on_Si": 0.32, "share_of_its_oxygens_on_Hf": 0.55}, "Ho": {"effective_coordination_number": 5.15, "oxygen_bond_angstrom": 2.252, "share_of_its_oxygens_on_Si": 0.48, "share_of_its_oxygens_on_Hf": 0.52}}, "Si_O_Si_bridges": 41, "oxygens_on_one_Si": 14, "O_O_bonds": 0}, "structure_from_the_learned_potentials": {"cell_angstrom": [10.5, 10.5, 30.0], "elements": "O Si O O O O O O Si Si O O O Si O O O Si O O Si O O O Si Si O Si Si Si Si O O O O O O Si Si O Si O Si O O O O O Si Si O O O Si O O O Si O O Si O Si O O Si Si O O O O O Hf O O O Hf O O O O O O O O O Hf O Hf O O O O O O O Hf O O O O O Hf O Hf O O O Hf O Hf Hf Hf O O O Hf O Hf Hf O O O Hf Hf O Hf O Hf O O Hf O O O Hf O Hf Hf Hf O Hf O O O Al O O Ho O Al Al Al Ho O Ho Al O O O O O O O O O O Ho Al O O Ho O Ho", "tags": "110000110001111101010001101100011000100010010101110001001001010101101000212111222211222212122122111221111212222212121111211221222122111112122111111111111111111111111111111111", "positions_angstrom": [[0.401, 6.232, 11.715], [0.712, 1.266, 9.559], [7.84, 9.416, 5.912], [8.157, 5.403, 7.701], [1.144, 0.239, 6.158], [3.814, 4.537, 5.899], [7.834, 9.512, 10.273], [6.71, 1.145, 10.03], [5.002, 1.686, 6.434], [2.759, 5.348, 6.861], [5.724, 2.92, 5.688], [8.566, 2.769, 13.006], [5.186, 9.809, 10.713], [5.113, 0.035, 12.2], [6.856, 4.281, 11.903], [5.976, 6.53, 12.793], [7.448, 3.324, 9.209], [9.659, 6.668, 10.825], [1.737, 1.59, 8.28], [4.038, 9.695, 13.054], [8.158, 5.497, 6.073], [0.932, 2.723, 5.96], [3.029, 6.828, 6.28], [9.227, 5.324, 9.915], [0.169, 10.062, 13.891], [9.995, 9.21, 8.964], [0.429, 1.123, 13.366], [4.067, 2.96, 11.486], [6.322, 9.556, 6.478], [4.019, 7.942, 6.896], [8.679, 4.283, 8.751], [5.331, 5.826, 10.253], [10.047, 8.128, 10.186], [1.177, 5.092, 6.76], [6.14, 9.698, 8.095], [0.122, 8.522, 5.915], [3.133, 7.187, 13.54], [4.744, 5.787, 8.758], [5.435, 4.437, 6.142], [9.903, 0.354, 9.013], [5.63, 5.323, 11.754], [5.652, 0.36, 5.817], [0.051, 3.935, 6.538], [4.328, 4.45, 12.28], [9.838, 3.474, 7.933], [4.915, 3.153, 10.122], [8.956, 8.503, 7.951], [6.624, 0.115, 12.852], [2.898, 8.775, 13.742], [6.114, 2.456, 9.294], [4.578, 7.365, 8.332], [5.369, 8.294, 6.064], [9.338, 4.465, 5.584], [7.588, 6.869, 13.124], [8.583, 6.984, 5.673], [2.973, 9.179, 6.805], [10.305, 2.304, 10.516], [1.333, 9.26, 6.762], [5.412, 1.902, 7.979], [4.551, 1.591, 12.165], [9.041, 8.372, 6.329], [7.579, 7.995, 14.287], [1.845, 1.586, 6.661], [3.059, 9.088, 15.384], [5.596, 4.886, 7.705], [7.595, 4.005, 13.344], [6.448, 10.004, 9.678], [3.397, 1.702, 6.251], [1.393, 9.169, 13.28], [3.217, 5.222, 8.444], [0.969, 8.95, 8.319], [6.674, 5.241, 5.444], [6.428, 7.412, 24.13], [4.681, 4.155, 16.294], [10.384, 5.673, 24.503], [7.272, 5.159, 17.158], [8.082, 9.427, 18.824], [9.323, 2.129, 20.954], [2.326, 9.169, 24.55], [5.131, 9.161, 24.5], [2.645, 3.914, 22.726], [10.425, 3.925, 22.54], [4.204, 9.174, 20.864], [4.595, 1.842, 18.437], [2.327, 5.664, 24.544], [7.901, 0.415, 22.739], [6.427, 0.412, 24.126], [7.573, 9.166, 24.556], [10.472, 3.758, 20.392], [10.432, 0.416, 22.543], [9.685, 0.322, 18.554], [10.377, 2.177, 24.494], [2.65, 0.414, 22.735], [1.666, 4.202, 17.598], [5.182, 7.406, 22.542], [7.903, 7.419, 22.746], [2.475, 5.916, 18.837], [6.303, 5.709, 20.319], [7.094, 2.443, 17.106], [5.174, 3.911, 22.534], [2.321, 2.168, 24.545], [1.067, 5.519, 20.233], [3.785, 0.316, 19.796], [9.378, 9.132, 20.618], [3.378, 3.032, 17.274], [10.433, 7.43, 22.55], [9.08, 5.554, 20.843], [7.897, 3.92, 22.733], [3.765, 5.663, 23.017], [7.568, 2.166, 24.545], [9.015, 5.669, 23.03], [1.177, 3.918, 24.123], [0.801, 5.066, 16.018], [5.18, 0.408, 22.539], [8.73, 7.116, 18.762], [5.13, 5.657, 24.495], [5.131, 7.352, 20.483], [9.345, 3.852, 18.698], [10.212, 7.219, 20.251], [7.83, 5.146, 19.136], [5.126, 2.164, 24.492], [10.229, 6.766, 16.132], [4.006, 2.133, 20.891], [1.183, 7.419, 24.133], [1.178, 0.418, 24.128], [3.818, 5.757, 20.925], [3.766, 9.165, 23.022], [7.573, 5.662, 24.554], [9.01, 2.169, 23.02], [6.638, 3.368, 19.581], [10.383, 9.177, 24.514], [3.761, 2.165, 23.016], [1.93, 10.373, 19.818], [6.916, 0.429, 19.198], [4.139, 9.78, 17.824], [7.499, 10.167, 14.798], [1.132, 2.324, 19.804], [6.423, 3.913, 24.122], [0.141, 0.627, 20.323], [9.019, 9.169, 23.034], [2.651, 7.417, 22.738], [4.918, 3.954, 20.452], [3.088, 1.411, 16.224], [6.319, 8.3, 19.064], [10.16, 3.42, 15.634], [6.353, 1.927, 18.597], [8.214, 5.495, 13.828], [9.187, 9.846, 13.232], [7.98, 7.093, 16.307], [1.07, 7.664, 18.88], [1.057, 2.138, 11.879], [6.434, 3.844, 16.258], [4.064, 10.459, 16.133], [1.155, 8.431, 16.78], [4.008, 7.231, 18.798], [9.256, 2.02, 17.12], [5.057, 8.263, 17.79], [3.794, 4.348, 18.869], [1.548, 0.693, 10.814], [8.716, 1.241, 15.145], [2.382, 6.55, 16.809], [5.562, 7.387, 16.386], [0.2, 9.862, 15.485], [6.609, 3.695, 14.555], [2.226, 4.92, 14.733], [8.002, 9.25, 16.804], [0.593, 3.473, 13.03], [8.544, 0.662, 11.523], [9.972, 2.512, 14.091], [5.708, 0.003, 15.516], [8.331, 7.048, 11.733], [4.016, 6.222, 15.338], [2.487, 3.136, 11.377], [1.907, 5.117, 12.564]]}, "structure_after_r2SCAN": {"cell_angstrom": [10.5, 10.5, 30.0], "elements": "O Si O O O O O O Si Si O O O Si O O O Si O O Si O O O Si Si O Si Si Si Si O O O O O O Si Si O Si O Si O O O O O Si Si O O O Si O O O Si O O Si O Si O O Si Si O O O O O Hf O O O Hf O O O O O O O O O Hf O Hf O O O O O O O Hf O O O O O Hf O Hf O O O Hf O Hf Hf Hf O O O Hf O Hf Hf O O O Hf Hf O Hf O Hf O O Hf O O O Hf O Hf Hf Hf O Hf O O O Al O O Ho O Al Al Al Ho O Ho Al O O O O O O O O O O Ho Al O O Ho O Ho", "tags": "110000110001111101010001101100011000100010010101110001001001010101101000212111222211222212122122111221111212222212121111211221222122111112122111111111111111111111111111111111", "positions_angstrom": [[0.382, 6.174, 11.749], [0.738, 1.225, 9.543], [7.84, 9.416, 5.912], [8.157, 5.403, 7.701], [1.144, 0.239, 6.158], [3.814, 4.537, 5.899], [7.926, 9.461, 10.183], [6.793, 1.092, 9.992], [5.002, 1.686, 6.434], [2.759, 5.348, 6.861], [5.724, 2.92, 5.688], [8.611, 2.562, 12.844], [5.264, 9.728, 10.654], [5.216, -0.128, 12.166], [6.927, 4.183, 11.753], [6.025, 6.353, 12.798], [7.448, 3.324, 9.209], [9.696, 6.632, 10.791], [1.737, 1.59, 8.28], [4.182, 9.436, 12.964], [8.158, 5.497, 6.073], [0.932, 2.723, 5.96], [3.029, 6.828, 6.28], [9.294, 5.286, 9.886], [0.281, 9.83, 13.696], [9.995, 9.21, 8.964], [0.544, 0.942, 13.313], [4.147, 2.795, 11.546], [6.322, 9.556, 6.478], [4.019, 7.942, 6.896], [8.679, 4.283, 8.751], [5.278, 5.758, 10.269], [10.104, 8.083, 10.158], [1.177, 5.092, 6.76], [6.14, 9.698, 8.095], [0.122, 8.522, 5.915], [3.168, 6.916, 13.306], [4.744, 5.787, 8.758], [5.435, 4.437, 6.142], [9.903, 0.354, 9.013], [5.658, 5.183, 11.723], [5.652, 0.36, 5.817], [0.051, 3.935, 6.538], [4.41, 4.286, 12.32], [9.838, 3.474, 7.933], [4.957, 3.031, 10.17], [8.956, 8.503, 7.951], [6.744, -0.059, 12.754], [2.985, 8.508, 13.547], [6.153, 2.401, 9.292], [4.578, 7.365, 8.332], [5.369, 8.294, 6.064], [9.338, 4.465, 5.584], [7.652, 6.692, 13.017], [8.583, 6.984, 5.673], [2.973, 9.179, 6.805], [10.376, 2.256, 10.518], [1.333, 9.26, 6.762], [5.412, 1.902, 7.979], [4.633, 1.423, 12.215], [9.041, 8.372, 6.329], [7.734, 7.801, 14.172], [1.845, 1.586, 6.661], [3.124, 8.741, 15.196], [5.596, 4.886, 7.705], [7.682, 3.834, 13.164], [6.523, 9.959, 9.646], [3.397, 1.702, 6.251], [1.532, 9.006, 13.042], [3.217, 5.222, 8.444], [0.969, 8.95, 8.319], [6.674, 5.241, 5.444], [6.439, 7.0, 23.838], [4.72, 3.827, 16.035], [10.395, 5.262, 24.211], [7.308, 4.844, 16.921], [8.109, 9.089, 18.604], [9.358, 1.731, 20.667], [2.337, 8.758, 24.258], [5.142, 8.749, 24.208], [2.656, 3.502, 22.434], [10.436, 3.514, 22.248], [4.203, 8.76, 20.583], [4.608, 1.472, 18.128], [2.338, 5.252, 24.252], [7.911, 0.004, 22.447], [6.437, 0.001, 23.834], [7.583, 8.754, 24.264], [10.494, 3.372, 20.112], [10.442, 0.005, 22.251], [9.701, -0.034, 18.313], [10.388, 1.765, 24.202], [2.661, 0.003, 22.443], [1.712, 3.869, 17.329], [5.192, 6.995, 22.25], [7.914, 7.008, 22.454], [2.527, 5.538, 18.572], [6.314, 5.309, 20.08], [7.129, 2.109, 16.837], [5.185, 3.5, 22.242], [2.331, 1.757, 24.253], [1.08, 5.131, 19.937], [3.846, -0.078, 19.514], [9.4, 8.739, 20.357], [3.409, 2.686, 16.969], [10.444, 7.019, 22.258], [9.096, 5.162, 20.566], [7.908, 3.509, 22.441], [3.776, 5.252, 22.725], [7.579, 1.754, 24.253], [9.026, 5.258, 22.738], [1.188, 3.506, 23.831], [0.882, 4.767, 15.755], [5.191, -0.004, 22.247], [8.779, 6.73, 18.479], [5.141, 5.245, 24.203], [5.152, 6.96, 20.196], [9.338, 3.48, 18.452], [10.245, 6.824, 19.96], [7.833, 4.774, 18.892], [5.136, 1.753, 24.2], [10.317, 6.464, 15.892], [4.02, 1.738, 20.596], [1.194, 7.008, 23.841], [1.188, 0.006, 23.836], [3.815, 5.37, 20.623], [3.777, 8.753, 22.73], [7.584, 5.251, 24.262], [9.021, 1.758, 22.728], [6.644, 2.986, 19.285], [10.393, 8.766, 24.222], [3.772, 1.754, 22.724], [1.984, 10.018, 19.511], [6.905, 0.067, 18.937], [4.213, 9.408, 17.583], [7.615, 9.898, 14.66], [1.13, 1.948, 19.468], [6.434, 3.502, 23.83], [0.189, 0.24, 20.047], [9.03, 8.758, 22.742], [2.662, 7.005, 22.446], [4.936, 3.56, 20.164], [3.156, 1.065, 15.909], [6.37, 7.913, 18.813], [10.168, 3.157, 15.537], [6.354, 1.551, 18.292], [8.313, 5.31, 13.671], [9.314, 9.668, 12.995], [8.09, 6.766, 16.132], [1.118, 7.296, 18.62], [1.116, 1.984, 11.872], [6.474, 3.541, 16.035], [4.145, 10.123, 15.908], [1.244, 8.071, 16.539], [4.07, 6.844, 18.496], [9.293, 1.734, 16.982], [5.125, 7.886, 17.514], [3.846, 3.97, 18.572], [1.566, 0.569, 10.756], [8.823, 0.992, 14.977], [2.461, 6.202, 16.537], [5.652, 7.031, 16.112], [0.254, 9.488, 15.263], [6.668, 3.505, 14.336], [2.338, 4.611, 14.502], [8.069, 8.921, 16.611], [0.577, 3.33, 12.984], [8.644, 0.577, 11.439], [9.978, 2.266, 14.005], [5.807, -0.319, 15.354], [8.295, 6.958, 11.599], [4.106, 5.888, 15.064], [2.568, 2.956, 11.42], [1.904, 4.946, 12.414]]}, "notes_on_the_results": {"known_limit": "Where our DFT code holds a lanthanide's 4f shell in the core, it uses pslibrary's PAW files with an added f projector. That projector was set by agreement with VASP, so a repeat in VASP isn't wholly independent. "}, "run_times": ["melt and quench of 2 cells with the learned potential PET-MAD, 64 runs (174 atoms): 2,247 to 5,195 s each on 4 vCPUs (AMD EPYC, Intel Xeon).", "r²SCAN relaxation in our DFT code, 128 runs (174 atoms): 154 to 872 s each on 16 vCPUs (AMD EPYC, Intel Xeon).", "HSE06 single point in our DFT code, 4 runs (174 atoms): 819 to 1,365 s each on 16 vCPUs (AMD EPYC, Intel Xeon)."]}